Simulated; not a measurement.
{"formula": "Li2BeCl4", "space_group": "Pnma", "property": "electronic permittivity and Born charges", "method": {"name": "HSE06 perturbation theory, with the ions held, on the structure from r²SCAN", "program": "dft", "known_error": "In our tests of HSE06 on 19 crystals without moments, the electronic permittivity was typically 2% from the measured one, and at worst 35% too low."}, "notes": ["The indices and the reflectance, at normal incidence, hold well below the gap and above the vibrations, and the polarisability is by Clausius and Mossotti's relation. A single permittivity is a mean over directions, and the single index and the reflectance follow from the mean electronic permittivity. The principal indices are listed lowest first, and the birefringence is their spread.", "Tensors have x along a and y in the plane of a and b, and a Born tensor is that of the atom at its site's listed position, with a row for each direction of the field. An element's sites are numbered in the structure's order.", "The structure's stability wasn't tested in HSE06.", "The remaining notes are on the crystal's structure and ground state.", "The gap of a halide in r²SCAN is typically 25 to 35% too narrow, by our tests."], "caution": "Some of these results are doubtful; see the notes after them.", "structure": {"cell": {"a": 12.469, "b": 7.301, "c": 5.792}, "sites": [["Li", "4a", 0, 0, 0], ["Li", "4c", 0.2317, 0.25, 0.4904], ["Be", "4c", 0.4114, 0.25, 0.8967], ["Cl", "4c", 0.0633, 0.25, 0.7389], ["Cl", "4c", 0.4096, 0.25, 0.2426], ["Cl", "8d", 0.1633, 0.5269, 0.2571]], "relaxed_in": "r²SCAN", "starting_structure": "a calculated one from the Materials Cloud three-dimensional crystals database, as copied in the data set Massive Atomic Diversity"}, "values": {"electronic_permittivity": 2.72, "refractive_index": 1.65, "principal_refractive_indices": [1.641, 1.644, 1.663], "birefringence": 0.022, "reflectance_below_the_gap": 0.06, "electronic_polarisability_Å3_per_formula_unit": 11.5, "electronic_permittivity_tensor": [[2.69, 0, 0], [0, 2.7, 0], [0, 0, 2.76]], "born_charges_e": [{"site": "Li1", "mean": 1.16, "tensor": [[1.03, -0.16, 0.06], [-0.13, 1.18, -0.1], [0, -0.03, 1.27]]}, {"site": "Li2", "mean": 1.24, "tensor": [[1.34, 0, 0.04], [0, 1.22, 0], [-0.01, 0, 1.15]]}, {"site": "Be", "mean": 1.75, "tensor": [[1.6, 0, 0], [0, 1.69, 0], [0, 0, 1.95]]}, {"site": "Cl1", "mean": -1.02, "tensor": [[-1.36, 0, -0.05], [0, -0.78, 0], [-0.04, 0, -0.91]]}, {"site": "Cl2", "mean": -1.05, "tensor": [[-0.76, 0, 0], [0, -0.75, 0], [0.01, 0, -1.65]]}, {"site": "Cl3", "mean": -1.03, "tensor": [[-0.93, 0.24, 0.05], [0.26, -1.28, -0.06], [0.05, -0.04, -0.9]]}]}, "ground_state": {"method": "r²SCAN", "program": "dft", "energy_above_hull_meV_per_atom": 0, "magnetic_order": "none"}, "notes_on_the_results": {"notes": ["Those differ slightly, which adds to the error of any difference between the runs, and can by itself fail a check.", "The field's k-mesh was a little too coarse. So HSE06's response is corrected by two thirds of the change that r²SCAN shows from that mesh to a converged one, since HSE06's electronic permittivity changed by about that share in our tests. Uncorrected, the mean electronic permittivity is 2.71."]}, "run_times": {"this_property": ["HSE06 single point (28 atoms, 6 k-points): 12 s on 16 vCPUs (Intel Xeon).", "HSE06 DFPT permittivity and Born charges with their ground state (28 atoms, 6 k-points): 10 min on 16 vCPUs (Intel Xeon).", "r²SCAN DFPT permittivity and Born charges with their ground state (28 atoms, 6 k-points): 26 s on 16 vCPUs (AMD EPYC).", "r²SCAN DFPT permittivity and Born charges with their ground state (28 atoms, 16 k-points, further k-points of its own for the field's response): 17 s on 16 vCPUs (AMD EPYC).", "Together these used 3.0 vCPU-hours."]}}